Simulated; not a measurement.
{"formula": "Li2PbTeO6", "space_group": "Pnn2", "property": "spin–orbit splittings at the band edges", "method": {"name": "r²SCAN with spin–orbit coupling", "program": "dft", "known_error": "In our tests on 11 semiconductors with no atom heavier than tellurium, r²SCAN's split-off energies were typically 5% under the measured ones (in Carrier and Wei, arXiv:cond-mat/0403409), while its gaps are usually too narrow, and its spin splittings have had only one test against measurement (Sakano et al., arXiv:1205.3005)."}, "notes": ["The bands, and so the gap, were made self-consistent with spin–orbit coupling, with no atom moved.", "Coordinates of k are in the reciprocal axes of the conventional cell.", "The remaining notes are on the crystal's structure and ground state.", "The gap in r²SCAN is typically 20 to 30% too narrow, by our tests."], "structure": {"cell": {"a": 4.988, "b": 5.292, "c": 8.76}, "sites": [["Li", "2a", 0, 0, 0], ["Li", "2b", 0, 0.5, 0.3741], ["Pb", "2a", 0, 0, 0.5888], ["Te", "2b", 0, 0.5, 0.7837], ["O", "4c", 0.2103, 0.3479, 0.6193], ["O", "4c", 0.2127, 0.8016, 0.7805], ["O", "4c", 0.2223, 0.3289, 0.9325]], "relaxed_in": "r²SCAN", "starting_structure": "a calculated one from the Open Quantum Materials Database"}, "values": {"r²SCAN_gap_without_the_coupling_eV": 2.03, "r²SCAN_gap_with_the_coupling_eV": 2.05, "valence_top_at": "near k = (0, 0.17, 0)", "conduction_bottom_at": "Γ", "valence_spin_splitting_meV": 1, "conduction_spin_splitting_meV": 0, "conduction_spin_splitting_coefficient_α_eV_Å": "under 0.05"}, "ground_state": {"method": "r²SCAN", "program": "dft", "energy_above_hull_meV_per_atom": 0, "magnetic_order": "none"}, "notes_on_the_results": {"notes": ["Without the coupling, neither edge is a threefold level that lies clear of the other bands, so no split-off energy is given.", "Spins at the valence edge: the band's two branches lie within 1 meV of each other. The edge lies 0.198 Å⁻¹ from Γ, where time reversal makes them meet, and 13 meV higher than the band there. That is more than the splitting, so the edge has been moved by something else, and no linear coefficient describes it.", "Spins at the conduction edge: the band's two branches lie within 1 meV of each other. Near Γ they have no splitting that is linear in k, or one with a coefficient under 0.05 eV Å. The fit gives about 0.010, which is too small to be resolved here."]}, "run_times": {"this_property": ["r²SCAN+SOC single point with band energies (20 atoms, 48 k-points, with a search for the band edges over many further k-points): 46 s on 16 vCPUs (AMD EPYC)."]}}